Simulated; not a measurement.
{"formula": "Zr3Fe3CuGe2", "space_group": "P-62m", "property": "magnetic moments under pressure", "method": {"name": "r²SCAN, from cells of slightly less and more volume with the shape and atoms relaxed, at 0 K", "program": "dft", "known_error": "In our tests of r²SCAN on three strongly magnetic metals, the net moment's fall with pressure was within 12% of the measured one in two of them, but three times too small in YFe₂, and in 29 crystals whose d ln m/d ln V was 1 or more, another meta-GGA found no magnetic order in half, and typically differed by a factor of two in the rest."}, "notes": ["The remaining notes are on the crystal's structure and ground state.", "r²SCAN puts the magnetic metals Cr, Fe and Co too low in energy beside many of their compounds, so one that has been made can seem unstable, most of all where that element is among its competing phases.", "r²SCAN can give a metal moments that are too large, or that the real one lacks, and can choose the wrong order."], "values": {"log_moment_slope_with_log_volume": 0.76, "hydrostatic_bulk_modulus_GPa": 137}, "structure": {"cell": {"a": 6.649, "c": 3.814}, "sites": [["Zr", "3f", 0.4011, 0, 0], ["Fe", "3g", 0.7648, 0, 0.5], ["Cu", "1a", 0, 0, 0], ["Ge", "2d", "1/3", "2/3", 0.5]], "relaxed_in": "r²SCAN", "starting_structure": "a calculated one from the Alexandria database"}, "ground_state": {"method": "r²SCAN", "program": "dft", "energy_above_hull_meV_per_atom": 73, "magnetic_order": "ferromagnetic"}, "notes_on_the_results": {"notes": ["With 2% less and more volume (steps of 0.02 in ln V), and the shape and atoms relaxed, in the same magnetic order, the pressure changes by +2.85 and −2.62 GPa, which is a bulk modulus of 137 GPa. Each 1% of volume changes a by 0.34% and c by 0.32%.", "The integral of the spin density's size, which is 1.20 μB per atom, changes by −1.53% when squeezed and by +1.50% when stretched, so d ln m/d ln V is 0.76. The net moment changes by −0.048 and +0.045 μB per formula unit."]}, "run_times": {"this_property": ["r²SCAN relaxation in a fixed cell, 5 runs (9 atoms, 832 k-points, spin-polarised): from 12 s (2 steps) to 75 s (4 steps) on 16 vCPUs, summing to 3.3 min."]}}